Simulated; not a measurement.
{"formula": "Ti3O3N2", "space_group": "Cmcm", "property": "point defect", "of": {"defect": "N on O's site", "site": ["O", "4c", 0, 0.7511, 0.25]}, "method": {"name": "HSE06 supercell at one k-point, with the atoms held where r²SCAN left them after a search in PBEsol, and corrected for its size", "program": "VASP 6.6.1, with our DFT code for the band gap and the permittivities, and pydefect 0.10.1 for the correction", "known_error": "This sort of defect wasn't checked systematically, but donors' levels deeper than 0.1 eV were 0.3 eV from measured ones on average, and anion vacancies' 0.5 eV."}, "notes": ["Only the nearest neighbours are listed, so longer bonds may be left out.", "In such a compound of Ti, HSE06's gap may be too wide as well as too narrow, and the levels' depths err with it.", "The remaining notes are on the crystal's structure and ground state.", "The gap in r²SCAN is typically 20 to 30% too narrow, by our tests."], "caution": "Some of these results are doubtful; see the notes after them.", "values": {"host_band_gap_eV": 2.73, "stable_charges": [3, -1], "transition_levels": [{"charges": "+3/-1", "above_valence_band_eV": 0.58, "below_conduction_band_eV": 2.15}]}, "structure": {"cell": {"a": 3.814, "b": 9.749, "c": 9.833}, "sites": [["Ti", "4c", 0, 0.1992, 0.25], ["Ti", "8f", 0, 0.1433, 0.5528], ["O", "4c", 0, 0.7511, 0.25], ["O", "8f", 0, 0.0449, 0.118], ["N", "8f", 0, 0.3071, 0.0772]], "relaxed_in": "r²SCAN", "starting_structure": "a calculated one from the Materials Project"}, "ground_state": {"method": "r²SCAN", "program": "our DFT code", "energy_above_hull_meV_per_atom": 14, "magnetic_order": "none"}, "notes_on_the_results": {"notes": ["Charges from +3 to −1 were calculated, in a supercell of 80 atoms whose images lie 9.7 Å apart. There, at one mean-value k-point, away from Γ, VASP relaxed 15 defect structures with PBEsol, and then, with r²SCAN, the best at each charge that the defect held. A relaxation stops, often at its first step in the second functional, once it is predicted to gain under 4 meV more in the first or 8 meV in the second, and that gain is counted. One that runs out of steps may have up to 50 meV left. The size correction (after Kumagai and Oba) uses a static permittivity of 22 to 58 by axis. Of two sites it is on the one that is lowest at a charge of −1, by 0.48 eV in PBEsol. Its other charges were started only there, and on another site its levels may differ.", "VASP then ran HSE06 on five of the defect's structures and on the perfect cell, with the atoms held. Those are the states that were stable in r²SCAN or might become so, and the hybrid hasn't tested any other charge. The valence-band top is the perfect cell's highest level, moved by r²SCAN's step from its k-point to the true top, and the gap of 2.7 eV is HSE06's by our DFT code.", "As the Fermi level rises through the gap, the defect's charge goes from +3 to −1. (+3/−1) lies 0.58 eV above the valence-band top and 2.15 eV below the conduction-band bottom. It takes more than one electron at once (negative U), and there the charge +2 lies 0.70 eV higher, +1 lies 1.43 eV higher and 0 lies 0.57 eV higher by a hydrogen-like estimate.", "Counting from the valence-band top, the study from r²SCAN's energies, in the same gap, has (+3/−1) at 0.36 eV.", "At a charge of −1, it has 4 Ti at 1.91 to 2.11 Å, where O had 4 Ti at 1.97 to 2.20 Å. At a charge of +3, it has 1 N at 1.42 Å, 1 O at 1.51 Å and 2 Ti at 1.89 to 2.12 Å, where O had 4 Ti at 1.97 to 2.20 Å (of which 2 Ti are now 3.07 to 3.36 Å away), and lies 1.3 Å off the site.", "Another form of this crystal is 4 meV per atom lower, so this one may be unstable to a distortion that this supercell can't hold."]}, "run_times": {"this_property": ["Our DFT code, r²SCAN single point (16 atoms, 48 k-points): 15 s on 4 vCPUs (Intel Xeon).", "Our DFT code, HSE06 single point with band energies (16 atoms, 81 k-points, bands at 3 k-points): 98 s on 16 vCPUs (AMD EPYC).", "Our DFT code, r²SCAN single point with band energies (16 atoms, 108 k-points, bands at 4 k-points): 11 s on 4 vCPUs (AMD EPYC).", "Our DFT code, r²SCAN DFPT Γ-point phonons, permittivity and Born charges with their ground state (16 atoms, 80 k-points, further k-points of its own for the field's response): 36 s on 16 vCPUs (AMD EPYC).", "pydefect, finite-size charge corrections, 21 runs: 2 to 5 s each on 4 vCPUs, summing to 56 s.", "Its runs, timed or not, include those on the perfect crystal, and the semilocal search for the defect's structures."]}}